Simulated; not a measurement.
{"material": "amorphous SiO₂/largely crystalline HfO₂ with an oxide layer of 50% Dy and 50% Zr, at 10.9×10¹⁴ cations/cm²", "family": "thinner and thicker dipole layers between amorphous silica and largely crystalline hafnia", "design": {"dopant": "Dy", "codopant": "Zr", "share": 50, "cations": 12}, "added_cations_1e14_per_cm2": {"Dy": 5.44, "Zr": 5.44}, "method": "Learned potentials made this structure. NEP89 quenched the two films, and PET-MAD relaxed them, and then, with every mass set to 25 u, melted the middle of the stack at 5000 K, held it at 3200 K for 4.5 ps, cooled it to 1400 K in 9 ps and then to 100 K, and relaxed it. r²SCAN in our DFT code at 500 eV (PAW, Γ point, dipole correction) then relaxed it for up to 12 steps, towards 0.12 eV/Å. Atoms tagged 0 stayed where the potentials put them, and those tagged 2 moved as one body. The undoped stacks' and crystalline oxides' values were calculated beforehand in our DFT code, with the same PAW files. A threshold shift is the vacuum step of a blank, which is the same stack with a layer of HfO₂, less this stack's. The learned potential is poor for open 4f shells, so it melted Y in place of Dy, and only the DFT relaxation tells the two apart. There Dy is trivalent, with its 4f electrons held in the core, so their levels are left out of the gap. The blank's layer has as many cations as this one. What HSE06 adds to the blank is taken from a blank with eight. No cell was tested for whether bonds still join the silica to the hafnia.", "check_against_measurements": "At this dose the method failed its check. With La, Al and Y, mean shifts from the blank were 0.37 V off, where predicting no shift gives 0.29, though the three came out in the measured order. From the stack with no layer, which wasn't the check's zero, they were 0.20 V off. The measured values were interpolated or scaled from other doses, and the other elements and quantities are unchecked at this one. Measured with Dy alone, in other stacks: about −0.25 V from a 1 nm cap, of which an unknown share reached the interface (Van Elshocht et al., Journal of Vacuum Science and Technology B 27, 209, 2009). No measured shift was compared for Zr.", "limits": "There is no silicon channel, gate metal or fixed charge, and the layer was put at the interface by hand. The potentials have no explicit long-range electrostatics. PET-MAD's energies favour large dipoles more than r²SCAN's do, so it probably exaggerates differences between layers. The slab's free faces can set its gap. The melt's height is fixed by an assumed volume for each oxide, which the added thickness mostly repeats.", "note": "This is one small glass. Its step scatters from glass to glass by 0.6 to 1.2 V, depending on the layer, so only the mean of many is a prediction. A state's shares are as our DFT code divides it among the atoms, and another division would give other shares.", "caution": "Some of these results are doubtful; see the notes after them.", "zero_of_the_shifts": "The blank only adds HfO₂ to HfO₂, which should shift nothing, yet its vacuum step lies 0.41 ± 0.05 V from that of the stack with no layer, for an unknown cause. So the zero of these shifts is unsure by about that much, and those from the blank were mostly more negative than the measured ones. This layer's mean shift is negative from the blank and positive from the stack with no layer, so the calculation doesn't show which way it moves a threshold.", "threshold_shift_of_all_cells_V": {"mean": -0.297, "standard_error": 0.068, "cells": 128, "mean_from_the_stack_with_no_layer": 0.113}, "r2SCAN": {"vacuum_step_hafnia_less_silica_eV": -2.412, "slab_gap_eV": 3.58, "highest_filled_state_shares": {"O": 0.96, "Si": 0.03, "Hf": 0.0, "Dy": 0.01, "Zr": 0.0}, "lowest_empty_state_shares": {"O": 0.39, "Si": 0.0, "Hf": 0.61, "Dy": 0.0, "Zr": 0.0}, "threshold_shift_V": 0.862, "largest_force_left_eV_per_angstrom": 0.107, "dopants": {"Dy": {"effective_coordination_number": 5.7, "oxygen_bond_angstrom": 2.29, "share_of_its_oxygens_on_Si": 0.31, "share_of_its_oxygens_on_Hf": 0.6}, "Zr": {"effective_coordination_number": 5.33, "oxygen_bond_angstrom": 2.098, "share_of_its_oxygens_on_Si": 0.29, "share_of_its_oxygens_on_Hf": 0.58}}, "Si_O_Si_bridges": 41, "oxygens_on_one_Si": 14, "O_O_bonds": 0}, "structure_from_the_learned_potentials": {"cell_angstrom": [10.5, 10.5, 30.0], "elements": "O Si Si O O O Si O O O O Si O Si Si O Si Si O O O Si Si O O O O O O O O O Si O O O Si Si O O O Si O O O O Si O Si O Si O O O O Si O O Si Si O O Si Si O O Si O Si O O O Hf O O Hf O O Hf O O O Hf Hf Hf O O Hf O O Hf O O Hf O O O Hf O O O O O O Hf Hf O O O O O O O O O O O Hf Hf O O O O O O Hf Hf O O Hf O O Hf Hf Hf O O O O Hf O Hf Hf Hf O O O O O Dy O Zr O Zr O O Dy O Dy Zr Dy O O O O O O O Zr Dy O Zr O O Zr O Dy", "tags": "110111100111101011111011101101111001010000000011000001100111110010010000122122112221122122111222111111122111211212221221112122122211222221111221111111111111111111111111111111111", "positions_angstrom": [[1.396, 2.345, 9.243], [1.668, 7.993, 9.249], [0.545, 3.571, 8.664], [8.138, 4.573, 13.511], [0.074, 4.625, 9.788], [7.674, 2.461, 11.894], [6.453, 2.839, 10.833], [4.433, 6.752, 5.077], [5.133, 9.379, 5.573], [0.37, 10.09, 10.073], [4.86, 5.504, 9.299], [9.991, 6.052, 10.263], [9.39, 0.698, 12.666], [8.955, 9.348, 6.713], [5.423, 9.106, 12.081], [5.259, 4.156, 5.133], [9.622, 4.673, 12.847], [0.705, 10.018, 14.237], [2.116, 0.881, 11.496], [6.144, 1.537, 9.948], [10.1, 3.218, 12.208], [8.358, 6.497, 7.967], [1.45, 9.9, 11.238], [2.42, 6.426, 14.974], [1.131, 1.123, 14.373], [4.256, 7.725, 7.514], [8.643, 6.45, 9.515], [2.899, 3.203, 11.21], [6.817, 6.023, 7.89], [5.473, 3.307, 12.018], [9.441, 2.734, 16.153], [6.718, 1.561, 15.422], [5.131, 0.392, 9.382], [9.848, 2.943, 7.689], [9.446, 10.3, 7.927], [6.349, 7.674, 12.232], [4.066, 5.213, 5.511], [2.588, 1.966, 10.268], [5.896, 3.523, 7.543], [5.955, 1.586, 5.617], [10.474, 4.151, 5.4], [6.244, 3.152, 5.997], [1.408, 8.662, 7.75], [2.59, 8.597, 5.51], [10.284, 9.016, 5.788], [8.441, 7.936, 7.287], [1.257, 5.325, 15.076], [9.287, 1.561, 10.1], [6.064, 0.06, 6.231], [7.864, 3.404, 5.81], [1.165, 8.214, 6.217], [2.559, 4.74, 5.063], [1.379, 4.453, 7.566], [8.362, 9.561, 10.392], [3.67, 1.123, 9.417], [1.242, 4.994, 6.015], [0.971, 6.608, 6.046], [2.534, 6.64, 9.088], [9.213, 1.918, 11.688], [9.373, 10.473, 9.569], [5.147, 9.642, 10.483], [6.919, 4.038, 9.848], [9.262, 3.897, 6.475], [3.867, 6.323, 8.304], [2.415, 8.878, 10.413], [5.434, 0.229, 7.731], [4.122, 8.143, 5.916], [0.386, 7.358, 10.014], [6.134, 4.733, 8.604], [9.126, 5.378, 7.117], [7.634, 10.082, 6.074], [3.843, 5.244, 7.11], [0.687, 2.536, 19.707], [5.6, 7.756, 23.12], [5.599, 10.479, 22.927], [0.952, 2.225, 16.258], [9.1, 7.755, 23.119], [7.352, 5.269, 24.882], [0.411, 7.444, 19.188], [7.272, 9.211, 20.93], [9.102, 10.478, 22.927], [0.349, 2.828, 24.932], [9.1, 3.976, 24.508], [9.147, 4.964, 20.815], [7.167, 2.503, 19.534], [3.849, 5.27, 24.882], [9.098, 2.504, 23.119], [4.713, 1.323, 15.881], [3.849, 8.078, 24.934], [7.349, 2.828, 24.937], [8.865, 10.418, 20.722], [0.299, 0.918, 21.109], [5.539, 1.105, 19.089], [9.101, 9.225, 24.51], [0.35, 8.077, 24.933], [0.351, 0.02, 24.884], [0.3, 8.06, 17.318], [2.058, 5.198, 20.857], [7.323, 3.669, 17.828], [7.433, 6.42, 21.139], [8.382, 0.831, 18.938], [5.566, 6.23, 18.959], [0.364, 6.452, 21.229], [0.349, 5.27, 24.882], [2.1, 3.975, 24.508], [9.247, 4.331, 17.408], [7.406, 3.931, 21.002], [4.696, 3.089, 17.176], [7.35, 0.018, 24.884], [5.534, 8.897, 19.094], [0.761, 3.428, 17.89], [9.102, 5.229, 22.924], [2.133, 6.289, 19.208], [2.101, 10.478, 22.927], [5.6, 5.23, 22.926], [5.6, 2.504, 23.121], [7.267, 1.238, 21.265], [5.6, 3.976, 24.509], [7.349, 6.64, 23.408], [1.875, 8.9, 19.445], [9.374, 5.969, 19.015], [9.237, 3.318, 19.41], [2.1, 2.504, 23.119], [9.721, 9.61, 14.844], [3.85, 2.828, 24.935], [3.85, 1.389, 23.41], [5.77, 5.217, 20.788], [7.35, 8.077, 24.936], [2.099, 5.229, 22.925], [2.1, 9.225, 24.509], [9.552, 8.749, 19.884], [3.869, 1.103, 21.248], [0.349, 6.64, 23.407], [5.601, 9.226, 24.51], [0.348, 1.389, 23.409], [2.1, 7.756, 23.117], [3.85, 0.019, 24.885], [0.209, 0.559, 17.094], [2.542, 3.489, 19.933], [2.307, 10.332, 20.856], [3.874, 9.029, 20.941], [7.349, 1.39, 23.41], [3.849, 6.64, 23.408], [5.547, 10.238, 20.694], [1.863, 3.772, 15.134], [4.386, 9.911, 15.776], [5.258, 3.541, 19.84], [6.427, 10.186, 12.755], [7.99, 5.934, 16.654], [1.992, 9.762, 17.292], [2.165, 1.043, 19.244], [6.458, 2.87, 13.771], [0.401, 5.173, 13.684], [6.753, 6.365, 13.777], [0.407, 3.902, 21.163], [0.871, 9.414, 12.683], [8.362, 9.276, 12.564], [9.507, 5.888, 11.778], [5.867, 5.015, 16.866], [3.895, 2.324, 18.86], [2.452, 2.611, 13.2], [5.454, 7.002, 15.144], [8.108, 8.778, 17.151], [8.339, 7.444, 14.182], [2.837, 1.412, 16.868], [3.908, 6.136, 21.212], [5.954, 4.498, 14.704], [1.824, 9.216, 15.108], [3.717, 8.143, 14.969], [8.587, 0.486, 16.647], [4.386, 2.133, 14.142], [3.905, 7.669, 19.186], [4.129, 8.75, 13.035], [0.051, 5.59, 16.179], [9.213, 7.544, 16.076], [3.447, 7.982, 17.322], [7.44, 7.834, 19.175]]}, "structure_after_r2SCAN": {"cell_angstrom": [10.5, 10.5, 30.0], "elements": "O Si Si O O O Si O O O O Si O Si Si O Si Si O O O Si Si O O O O O O O O O Si O O O Si Si O O O Si O O O O Si O Si O Si O O O O Si O O Si Si O O Si Si O O Si O Si O O O Hf O O Hf O O Hf O O O Hf Hf Hf O O Hf O O Hf O O Hf O O O Hf O O O O O O Hf Hf O O O O O O O O O O O Hf Hf O O O O O O Hf Hf O O Hf O O Hf Hf Hf O O O O Hf O Hf Hf Hf O O O O O Dy O Zr O Zr O O Dy O Dy Zr Dy O O O O O O O Zr Dy O Zr O O Zr O Dy", "tags": "110111100111101011111011101101111001010000000011000001100111110010010000122122112221122122111222111111122111211212221221112122122211222221111221111111111111111111111111111111111", "positions_angstrom": [[1.452, 2.366, 9.203], [1.712, 7.998, 9.226], [0.545, 3.571, 8.664], [8.523, 4.581, 13.597], [0.085, 4.67, 9.754], [7.857, 2.63, 11.804], [6.552, 2.808, 10.793], [4.433, 6.752, 5.077], [5.133, 9.379, 5.573], [0.562, 10.224, 9.959], [4.863, 5.513, 9.3], [10.028, 6.109, 10.232], [9.544, 0.875, 12.671], [8.955, 9.348, 6.713], [5.715, 9.19, 11.993], [5.259, 4.156, 5.133], [9.909, 4.739, 12.768], [1.099, 10.138, 14.058], [2.373, 0.965, 11.377], [6.362, 1.518, 9.87], [10.324, 3.311, 12.083], [8.358, 6.497, 7.967], [1.672, 10.009, 11.087], [2.851, 6.522, 14.675], [1.59, 1.222, 14.144], [4.256, 7.725, 7.514], [8.674, 6.51, 9.504], [3.072, 3.348, 11.021], [6.817, 6.023, 7.89], [5.53, 3.068, 12.015], [9.903, 2.894, 15.85], [7.229, 1.648, 15.345], [5.254, 0.442, 9.349], [9.848, 2.943, 7.689], [9.446, 10.3, 7.927], [6.639, 7.763, 12.126], [4.066, 5.213, 5.511], [2.722, 2.081, 10.147], [5.896, 3.523, 7.543], [5.955, 1.586, 5.617], [10.474, 4.151, 5.4], [6.244, 3.152, 5.997], [1.408, 8.662, 7.75], [2.59, 8.597, 5.51], [10.284, 9.016, 5.788], [8.441, 7.936, 7.287], [1.663, 5.453, 14.735], [9.422, 1.627, 10.059], [6.064, 0.06, 6.231], [7.864, 3.404, 5.81], [1.165, 8.214, 6.217], [2.559, 4.74, 5.063], [1.379, 4.453, 7.566], [8.579, 9.606, 10.395], [3.844, 1.259, 9.344], [1.242, 4.994, 6.015], [0.971, 6.608, 6.046], [2.516, 6.61, 9.066], [9.396, 2.043, 11.63], [9.524, 10.54, 9.536], [5.311, 9.7, 10.433], [6.919, 4.077, 9.863], [9.262, 3.897, 6.475], [3.867, 6.323, 8.304], [2.563, 8.911, 10.29], [5.434, 0.229, 7.731], [4.122, 8.143, 5.916], [0.436, 7.422, 10.052], [6.134, 4.733, 8.604], [9.126, 5.378, 7.117], [7.634, 10.082, 6.074], [3.843, 5.244, 7.11], [1.074, 2.755, 19.353], [6.016, 8.003, 22.748], [6.015, 10.726, 22.555], [1.408, 2.398, 15.951], [9.515, 8.002, 22.747], [7.767, 5.516, 24.51], [0.827, 7.668, 18.841], [7.681, 9.442, 20.562], [9.518, 10.726, 22.555], [0.765, 3.076, 24.56], [9.515, 4.224, 24.136], [9.556, 5.205, 20.441], [7.585, 2.73, 19.155], [4.264, 5.517, 24.51], [9.514, 2.752, 22.747], [5.254, 1.362, 15.935], [4.265, 8.325, 24.562], [7.765, 3.075, 24.565], [9.287, 10.64, 20.365], [0.705, 1.153, 20.779], [5.945, 1.3, 18.626], [9.517, 9.473, 24.138], [0.766, 8.325, 24.561], [0.766, 0.267, 24.512], [0.747, 8.254, 16.995], [2.451, 5.421, 20.503], [7.719, 3.871, 17.475], [7.852, 6.65, 20.798], [8.826, 1.056, 18.605], [6.005, 6.442, 18.653], [0.77, 6.69, 20.881], [0.764, 5.517, 24.51], [2.516, 4.223, 24.136], [9.651, 4.504, 17.032], [7.835, 4.162, 20.626], [5.088, 3.347, 16.949], [7.765, 0.266, 24.512], [5.923, 9.109, 18.746], [1.203, 3.642, 17.563], [9.517, 5.476, 22.552], [2.526, 6.487, 18.866], [2.516, 10.726, 22.555], [6.016, 5.477, 22.554], [6.016, 2.752, 22.749], [7.662, 1.469, 20.892], [6.016, 4.223, 24.137], [7.765, 6.888, 23.036], [2.324, 9.097, 19.127], [9.78, 6.209, 18.655], [9.641, 3.54, 19.044], [2.516, 2.751, 22.747], [10.126, 9.743, 14.703], [4.266, 3.076, 24.563], [4.265, 1.636, 23.038], [6.196, 5.426, 20.445], [7.766, 8.325, 24.564], [2.515, 5.477, 22.553], [2.516, 9.473, 24.137], [9.981, 8.983, 19.55], [4.298, 1.347, 20.857], [0.765, 6.887, 23.036], [6.016, 9.473, 24.138], [0.764, 1.637, 23.037], [2.515, 8.003, 22.745], [4.265, 0.267, 24.513], [0.696, 0.751, 16.837], [2.93, 3.707, 19.634], [2.722, 10.557, 20.506], [4.305, 9.273, 20.63], [7.765, 1.637, 23.038], [4.265, 6.888, 23.036], [5.965, 10.467, 20.306], [2.276, 3.904, 14.751], [4.657, 10.028, 15.731], [5.671, 3.728, 19.574], [6.703, 10.282, 12.665], [8.388, 6.099, 16.312], [2.498, 9.97, 16.991], [2.547, 1.258, 18.931], [6.819, 2.909, 13.718], [0.753, 5.376, 13.383], [7.155, 6.446, 13.609], [0.794, 4.14, 20.8], [1.079, 9.53, 12.52], [8.657, 9.397, 12.518], [9.505, 5.918, 11.733], [6.222, 5.245, 16.586], [4.27, 2.564, 18.594], [3.157, 2.644, 13.012], [5.882, 7.122, 14.984], [8.536, 8.934, 16.887], [8.74, 7.575, 13.958], [3.288, 1.643, 16.643], [4.317, 6.382, 20.841], [6.224, 4.628, 14.443], [2.214, 9.298, 14.88], [4.093, 8.197, 14.826], [9.075, 0.615, 16.359], [4.906, 2.121, 14.207], [4.314, 7.848, 18.92], [4.423, 8.863, 12.935], [0.488, 5.744, 15.867], [9.647, 7.703, 15.798], [3.843, 8.036, 17.052], [7.843, 8.038, 18.843]]}, "notes_on_the_results": {"known_limit": "Where our DFT code holds a lanthanide's 4f shell in the core, it uses pslibrary's PAW files with an added f projector. That projector was set by agreement with VASP, so a repeat in VASP isn't wholly independent. "}, "run_times": ["melt and quench of 2 cells with the learned potential PET-MAD, 64 runs (177 atoms): 2,281 to 5,021 s each on 4 vCPUs (AMD EPYC, Intel Xeon).", "r²SCAN relaxation in our DFT code, 128 runs (177 atoms): 111 to 1,542 s each on 16 vCPUs (AMD EPYC, Intel Xeon).", "HSE06 single point in our DFT code, 4 runs (177 atoms): 526 to 774 s each on 16 vCPUs (AMD EPYC)."]}